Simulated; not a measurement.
{"formula": "Rb3Sb2Br9", "space_group": "P-3m1", "property": "relaxed structure and ground state", "method": {"name": "vdW-DF-cx", "program": "VASP 6.6.1", "in_general": "The crystal is relaxed with density functional theory in VASP, a plane-wave PAW code, using vdW-DF-cx, a nonlocal van der Waals functional, with spin. DFT starts from a learned potential's guess (PET-MAD or PET-OMat) where that lies near the starting structure, and from the starting structure too where the guess goes far. A few collinear magnetic orders are tried wherever a moment survives, and the relaxation keeps the starting symmetry unless such an order lowers it. All this is at 0 K, for perfectly ordered crystals, without zero-point energy, spin–orbit coupling or a Hubbard U. VASP gives the energies, forces and stresses, and our own optimiser moves the atoms and the cell, with the stress corrected for the finite cutoff."}, "structure": {"cell": {"a": 7.778, "c": 9.626}, "sites": [["Rb", "1a", 0, 0, 0], ["Rb", "2d", "1/3", "2/3", 0.3333], ["Sb", "2d", "1/3", "2/3", 0.8087], ["Br", "3e", 0.5, 0, 0], ["Br", "6i", 0.166, 0.834, 0.6591]], "relaxed_in": "vdW-DF-cx", "starting_structure": "a calculated one from the Materials Project", "before_relaxation": {"space_group": "P-3m1", "cell": {"a": 7.853, "c": 9.705}, "sites": [["Rb", "1a", 0, 0, 0], ["Rb", "2d", "1/3", "2/3", 0.3326], ["Sb", "2d", "1/3", "2/3", 0.8093], ["Br", "3e", 0.5, 0, 0], ["Br", "6i", 0.1687, 0.8313, 0.6597]]}}, "values": {"volume_Å3_per_atom": 36.02, "density_g_per_cm3": 4.01, "formation_energy_eV_per_atom": -1.161, "band_gap_eV": 1.77, "least_direct_gap_eV": 1.77, "magnetic_order": "none"}, "notes_on_the_results": {"notes": ["Relaxed Rb₃Sb₂Br₉: space group P-3m1, 14 atoms in the primitive cell, 36.02 Å³ per atom, 4.01 g/cm³", "Neighbours: Rb1 has 12 Br (6 at 3.89 and 6 at 3.97 Å) [RbBr₁₂ cuboctahedron]. Rb2 has 12 Br (3 at 3.86, 6 at 3.89 and 3 at 3.92 Å) [RbBr₁₂ cuboctahedron]. Sb has 6 Br (3 at 2.67 and 3 at 2.90 Å) [SbBr₆ octahedron, angles 84 to 94°]. Br1 has 2 Sb at 2.90 Å (180° apart) and 4 Rb (2 at 3.89 and 2 at 3.92 Å). Br2 has 1 Sb at 2.67 Å and 4 Rb (1 at 3.86, 2 at 3.89 and 1 at 3.97 Å).", "Formation energy: −1.161 eV per atom, from bcc Rb (space group Im-3m), rhombohedral Sb (space group R-3m) and solid Br₂ (space group Cmce).", "Magnetism: no moments survive from a start with parallel spins.", "Band gap (vdW-DF-cx): 1.77 eV, direct, at Γ. The valence bands are as high at a point near k = (0.1, 0.03, 0), to within 0.01 eV. Here k is in the reciprocal axes of the conventional cell."]}, "run_times": {"this_calculation": ["VASP, vdW-DF-cx single point (14 atoms, 18 k-points, spin-polarised, light settings): 93 s on 16 vCPUs (Intel Xeon).", "The learned potential PET-OMat, finite-difference Hessian to precondition DFT's relaxation, 2 runs (14 atoms): 10 to 11 s each on 4 vCPUs (AMD EPYC).", "VASP, vdW-DF-cx relaxation, 2 runs (14 atoms): 4.7 min (18 k-points, 4 steps) and 5.6 min (48 k-points, 3 steps) on 16 vCPUs (AMD EPYC).", "VASP, vdW-DF-cx single point with band energies, 3 runs (14 atoms, 18 k-points): from 2.2 min (bands at 16 k-points) to 8.0 min (bands at 114 k-points) on 16 vCPUs, summing to 13 min.", "Together these used 6.7 vCPU-hours."]}}